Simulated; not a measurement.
{"formula": "Y3CuSiS7", "space_group": "P6_3", "property": "point defect", "of": {"defect": "Si vacancy"}, "method": {"name": "HSE06 supercell at one k-point, with the atoms held where r²SCAN left them after a search in PBEsol, and corrected for its size", "program": "VASP 6.6.1, with our DFT code for the band gap and the permittivities, and pydefect 0.10.1 for the correction"}, "notes": ["Charges from +2 to −4 were calculated, in a supercell of 48 atoms whose images lie 9.9 Å apart. There, at one mean-value k-point, away from Γ, VASP relaxed 46 defect structures with PBEsol, and then, with r²SCAN, the best at each charge that the defect held. A relaxation stops, often at its first step in the second functional, once it is predicted to gain under 4 meV more in the first or 8 meV in the second, and that gain is counted. One that runs out of steps may have up to 50 meV left. The size correction (after Kumagai and Oba) uses a static permittivity of 14.5 to 17.0 by axis.", "At a charge of −2 or above, the vacancy's holes can bond the anions around it in many ways. So further starting structures brought those anions together, or moved one towards the empty site. The most promising new structures, if any, were also relaxed in r²SCAN, and count where it finds them clearly lower. A still lower one isn't ruled out.", "The remaining notes are on the crystal's structure and ground state.", "r²SCAN puts Cu's and Ag's filled d levels too high, so such a compound's gap is typically 0.6 to 1.1 eV too narrow, and can close."], "caution": "Some of these results are doubtful; see the notes after them.", "structure": {"cell": {"a": 9.887, "c": 5.704}, "sites": [["Y", "6c", 0.1291, 0.3574, 0], ["Cu", "2a", 0, 0, 0.4558], ["Si", "2b", "1/3", "2/3", 0.5892], ["S", "2b", "1/3", "2/3", 0.2209], ["S", "6c", 0.0941, 0.2565, 0.4713], ["S", "6c", 0.1072, 0.5835, 0.7375]], "relaxed_in": "r²SCAN", "starting_structure": "a calculated one from the Materials Project"}, "values": {"host_band_gap_eV": 2.75, "stable_charges": [2, 0, -2, -4], "further_charges_may_be_stable": true, "transition_levels": [{"charges": "+2/0", "above_valence_band_eV": 0.99, "below_conduction_band_eV": 1.76}, {"charges": "0/-2", "above_valence_band_eV": 1.41, "below_conduction_band_eV": 1.34}, {"charges": "-2/-4", "above_valence_band_eV": 1.87, "below_conduction_band_eV": 0.87}]}, "ground_state": {"method": "r²SCAN", "program": "our DFT code", "energy_above_hull_meV_per_atom": 0, "magnetic_order": "none"}, "notes_on_the_results": {"notes": ["VASP then ran HSE06 on eight of the defect's structures and on the perfect cell, with the atoms held. Those are the states that were stable in r²SCAN or might become so, and the hybrid hasn't tested any other charge. The valence-band top is the perfect cell's highest level, moved by r²SCAN's step from its k-point to the true top, and the gap of 2.7 eV is HSE06's by our DFT code.", "As the Fermi level rises through the gap, the defect's charge goes from +2 to 0, then −2, then −4. (+2/0) lies 0.99 eV above the valence-band top and 1.76 eV below the conduction-band bottom. It takes more than one electron at once (negative U), and there the charge +1 lies 0.12 eV higher. (0/−2) lies 1.41 eV above the valence-band top and 1.34 eV below the conduction-band bottom. It takes more than one electron at once (negative U), and there the charge −1 lies 0.58 eV higher. (−2/−4) lies 1.87 eV above the valence-band top and 0.87 eV below the conduction-band bottom. It takes more than one electron at once (negative U), and there the charge −3 lies 0.39 eV higher.", "Counting from the valence-band top, the study from r²SCAN's energies, in the same gap, has (+2/+1) at 0.90 eV; (+1/0) at 1.01 eV; (0/−2) at 1.33 eV; (−2/−4) at 1.82 eV.", "At a charge of −4, its 4 nearest S (at first 2.10 to 2.13 Å away) move about 0.15 Å outwards. At a charge of −2, one S atom nearby moves 1.0 Å, and then has 1 S at 2.11 Å. At a charge of 0, one S atom nearby moves 1.6 Å towards the site, and then has 2 S at 2.08 Å. At a charge of +2, one S atom nearby moves 2.0 Å, into the empty site, and then has 3 S at 2.09 Å.", "At a charge of +2, HSE06 leaves a force of 0.8 eV/Å, net of any in the perfect cell, on an atom, so that state might gain up to some tenths of an eV by relaxing.", "At a charge of +2 it has in effect become S on Si's site beside a vacancy of S. No barrier to that change was calculated, so a plain vacancy may persist, with other levels. Only the nearest neighbours are listed, so longer bonds may be left out.", "The study in r²SCAN has these doubts, which the hybrid hasn't tested. With the Fermi level at the conduction-band bottom, Cu on Si's site and a distant vacancy of Cu together cost 1.6 eV less, so there this vacancy may turn into such a pair.", "HSE06 often makes so wide a gap too narrow, by a few tenths of an eV or, in the widest, by over 2 eV, so levels may lie further from one edge or both than is given, and one just inside the true gap may be missed."], "on_the_method": {"known_error": "This sort of defect wasn't checked systematically, but donors' levels deeper than 0.1 eV were 0.3 eV from measured ones on average, and anion vacancies' 0.5 eV."}}, "run_times": {"this_property": ["Our DFT code, r²SCAN single point (24 atoms, 36 k-points): 24 s on 4 vCPUs (Intel Xeon).", "Our DFT code, HSE06 single point with band energies (24 atoms, 36 k-points, bands at 2 k-points): 3.7 min on 16 vCPUs (Intel Xeon).", "Our DFT code, r²SCAN single point with band energies (24 atoms, 45 k-points, bands at 4 k-points): 35 s on 4 vCPUs (Intel Xeon).", "Our DFT code, r²SCAN DFPT Γ-point phonons, permittivity and Born charges with their ground state (24 atoms, 45 k-points, further k-points of its own for the field's response): 1.9 min on 16 vCPUs (AMD EPYC).", "pydefect, finite-size charge corrections, 55 runs: 2 to 6 s each on 4 vCPUs, summing to 2.7 min.", "Its runs, timed or not, include those on the perfect crystal, and the semilocal search for the defect's structures."]}}